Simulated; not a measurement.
{"material": "amorphous SiO₂/largely crystalline HfO₂ with an oxide layer of Ge, at 3.6×10¹⁴ cations/cm²", "family": "thinner and thicker dipole layers between amorphous silica and largely crystalline hafnia", "design": {"dopant": "Ge", "codopant": null, "share": 50, "cations": 4}, "added_cations_1e14_per_cm2": {"Ge": 3.63}, "method": "Learned potentials made this structure. NEP89 quenched the two films, and PET-MAD relaxed them, and then, with every mass set to 25 u, melted the middle of the stack at 5000 K, held it at 3200 K for 4.5 ps, cooled it to 1400 K in 9 ps and then to 100 K, and relaxed it. r²SCAN at 500 eV (PAW, Γ point, dipole correction) then relaxed it for up to 12 steps, towards 0.12 eV/Å. Atoms tagged 0 stayed where the potentials put them, and those tagged 2 moved as one body. The undoped stacks' and crystalline oxides' values were calculated beforehand in the DFT code, with the same PAW files. A threshold shift is the vacuum step of a blank, which is the same stack with a layer of HfO₂, less this stack's. The blank's layer has as many cations as this one. What HSE06 adds to the blank is taken from a blank with eight. No cell was tested for whether bonds still join the silica to the hafnia.", "check_against_measurements": "At this dose the method failed its check. With La, Al and Y, mean shifts from the blank were 0.165 V off, where predicting no shift gives 0.166, though the three came out in the measured order. From the stack with no layer, which wasn't the check's zero, they were 0.05 V off. The measured values were interpolated or scaled from other doses, and the other elements and quantities are unchecked at this one. No measured shift was compared for Ge.", "limits": "There is no silicon channel, gate metal or fixed charge, and the layer was put at the interface by hand. The potentials have no explicit long-range electrostatics. PET-MAD's energies favour large dipoles more than r²SCAN's do, so it probably exaggerates differences between layers. The slab's free faces can set its gap. The melt's height is fixed by an assumed volume for each oxide, which the added thickness mostly repeats.", "note": "This is one small glass. Its step scatters from glass to glass by 0.6 to 1.2 V, depending on the layer, so only the mean of many is a prediction. A state's shares are as the DFT code divides it among the atoms, and another division would give other shares.", "zero_of_the_shifts": "The blank only adds HfO₂ to HfO₂, which should shift nothing, yet its vacuum step lies 0.21 ± 0.05 V from that of the stack with no layer, for an unknown cause. So the zero of these shifts is unsure by about that much, and those from the blank were mostly more negative than the measured ones.", "threshold_shift_of_all_cells_V": {"mean": 0.013, "standard_error": 0.075, "cells": 125, "mean_from_the_stack_with_no_layer": 0.232}, "r2SCAN": {"vacuum_step_hafnia_less_silica_eV": -1.615, "slab_gap_eV": 3.656, "highest_filled_state_shares": {"O": 0.96, "Si": 0.03, "Hf": 0.01, "Ge": 0.0}, "lowest_empty_state_shares": {"O": 0.55, "Si": 0.01, "Hf": 0.15, "Ge": 0.29}, "threshold_shift_V": 0.26, "largest_force_left_eV_per_angstrom": 0.082, "dopants": {"Ge": {"effective_coordination_number": 4.17, "oxygen_bond_angstrom": 1.783, "share_of_its_oxygens_on_Si": 0.25, "share_of_its_oxygens_on_Hf": 0.81}}, "Si_O_Si_bridges": 41, "oxygens_on_one_Si": 14, "O_O_bonds": 0}, "structure_from_the_learned_potentials": {"cell_angstrom": [10.5, 10.5, 28.0], "elements": "O O O O O O Si Si O Si Si O Si Si O O O Si O O O O O Si O Si O O O O O O Si O O Si Si Si O Si O O O O Si O O O Si O O Si Si Si O Si O O O Si O Si O O O Si O O O Si O O O Hf O Hf O O Hf O O O O O Hf Hf O O O O O O Hf O Hf O O O O Hf O O O O O O Hf Hf Hf Hf O O Hf O O O Hf Hf O O O Hf O O O Hf Hf Hf O Hf O O O Hf Hf O O Hf O O O O O Hf O Ge O O O Ge Ge Ge O O O O", "tags": "010010110101110000001111100001100101110110010101000011100010001111111111211221122212122212112112111122211112121122222122212122222121121112112111111111111111", "positions_angstrom": [[6.141, 8.973, 7.436], [2.672, 1.638, 10.67], [9.391, 1.949, 9.196], [10.166, 5.298, 6.39], [1.107, 7.993, 10.09], [6.963, 2.756, 8.548], [9.136, 3.478, 9.744], [1.593, 1.323, 11.87], [1.742, 6.793, 5.618], [4.454, 8.566, 10.546], [8.683, 5.002, 6.996], [8.76, 0.416, 11.29], [0.055, 3.928, 12.089], [3.66, 9.697, 14.696], [5.403, 3.307, 6.591], [3.148, 7.397, 7.795], [1.824, 9.548, 8.119], [3.17, 6.574, 6.39], [3.683, 3.306, 8.568], [4.172, 9.455, 9.185], [5.265, 2.812, 13.23], [6.923, 0.657, 13.137], [8.117, 7.78, 12.502], [6.474, 3.054, 10.072], [5.861, 8.801, 11.339], [0.199, 6.823, 6.14], [8.494, 9.266, 6.712], [4.538, 7.1, 5.662], [6.724, 8.22, 5.141], [5.203, 2.119, 10.368], [9.249, 4.007, 13.065], [7.877, 6.436, 6.775], [0.592, 8.653, 8.706], [3.494, 4.022, 11.212], [10.077, 9.801, 9.189], [9.032, 0.426, 9.689], [1.607, 8.762, 11.446], [5.582, 1.335, 13.802], [7.638, 0.006, 8.95], [6.773, 7.469, 11.707], [4.327, 0.293, 13.703], [3.407, 5.007, 6.642], [8.854, 4.558, 8.569], [4.454, 6.956, 10.201], [5.357, 8.448, 6.079], [10.159, 4.408, 10.596], [4.016, 9.436, 6.421], [5.784, 1.405, 15.405], [8.147, 7.855, 5.93], [7.968, 3.675, 6.31], [6.979, 1.038, 6.603], [7.304, 10.127, 7.424], [3.691, 2.8, 10.177], [5.711, 5.988, 9.872], [9.417, 9.748, 13.553], [4.506, 4.257, 7.557], [0.11, 7.644, 7.542], [5.345, 5.358, 8.471], [5.919, 6.327, 12.455], [3.329, 9.028, 7.869], [9.567, 7.525, 5.162], [6.842, 2.643, 6.938], [7.902, 3.118, 10.8], [1.821, 1.469, 13.462], [3.224, 8.848, 11.533], [8.504, 0.444, 12.88], [5.902, 4.531, 10.657], [2.054, 9.615, 14.636], [7.062, 6.82, 10.19], [9.015, 3.122, 14.377], [1.088, 10.3, 11.552], [0.386, 2.385, 11.688], [10.361, 3.57, 22.858], [1.727, 1.31, 18.596], [1.537, 8.27, 17.64], [10.359, 10.26, 21.332], [5.11, 9.142, 21.045], [6.943, 7.808, 19.144], [5.306, 6.719, 18.71], [5.109, 6.42, 20.846], [5.11, 3.89, 21.036], [6.858, 3.571, 22.855], [9.16, 8.072, 17.886], [8.609, 9.145, 21.039], [4.866, 3.704, 18.837], [6.86, 5.009, 21.326], [10.362, 6.376, 22.797], [10.357, 1.127, 22.809], [1.101, 4.82, 12.889], [1.609, 9.14, 21.04], [0.43, 2.759, 18.718], [3.286, 4.975, 19.29], [1.609, 7.668, 22.429], [3.274, 10.253, 18.956], [1.298, 6.462, 13.962], [8.61, 3.895, 21.043], [10.213, 3.082, 15.494], [6.988, 6.54, 17.072], [5.016, 8.199, 17.291], [5.202, 1.097, 17.195], [5.117, 1.169, 20.848], [8.61, 6.422, 20.843], [3.357, 8.816, 22.859], [4.567, 8.359, 14.45], [0.232, 10.334, 18.974], [3.687, 2.219, 18.284], [4.787, 4.653, 12.602], [1.61, 2.421, 22.434], [8.407, 6.294, 18.709], [5.109, 7.669, 22.432], [2.615, 6.823, 15.537], [7.614, 3.549, 15.0], [10.362, 5.007, 21.326], [3.36, 6.373, 22.801], [1.614, 6.417, 20.843], [10.358, 8.817, 22.856], [3.36, 10.254, 21.331], [0.739, 0.608, 14.941], [6.859, 6.377, 22.8], [6.86, 8.818, 22.858], [8.611, 1.175, 20.848], [10.412, 3.95, 17.303], [1.612, 3.888, 21.039], [3.415, 7.516, 18.948], [3.361, 3.568, 22.856], [3.361, 5.006, 21.326], [8.609, 7.672, 22.428], [5.111, 2.423, 22.43], [3.362, 1.126, 22.8], [7.116, 8.651, 17.153], [1.606, 1.168, 20.851], [3.841, 10.129, 16.346], [1.42, 5.14, 17.085], [6.86, 10.26, 21.333], [6.648, 4.629, 16.365], [8.568, 4.699, 17.367], [6.579, 10.427, 17.875], [8.61, 2.422, 22.435], [6.675, 5.082, 19.281], [4.876, 5.124, 17.439], [6.864, 1.128, 22.808], [1.541, 1.178, 16.647], [10.028, 9.937, 16.15], [1.777, 6.269, 18.635], [10.355, 5.589, 19.119], [3.373, 8.926, 17.794], [9.947, 6.991, 14.639], [6.171, 2.905, 17.548], [1.116, 7.841, 12.648], [8.798, 8.168, 14.086], [4.157, 6.676, 14.735], [10.49, 9.222, 17.63], [3.376, 5.928, 13.309], [7.568, 8.572, 15.251], [9.244, 1.566, 13.851], [5.385, 5.408, 14.886]]}, "structure_after_r2SCAN": {"cell_angstrom": [10.5, 10.5, 28.0], "elements": "O O O O O O Si Si O Si Si O Si Si O O O Si O O O O O Si O Si O O O O O O Si O O Si Si Si O Si O O O O Si O O O Si O O Si Si Si O Si O O O Si O Si O O O Si O O O Si O O O Hf O Hf O O Hf O O O O O Hf Hf O O O O O O Hf O Hf O O O O Hf O O O O O O Hf Hf Hf Hf O O Hf O O O Hf Hf O O O Hf O O O Hf Hf Hf O Hf O O O Hf Hf O O Hf O O O O O Hf O Ge O O O Ge Ge Ge O O O O", "tags": "010010110101110000001111100001100101110110010101000011100010001111111111211221122212122212112112111122211112121122222122212122222121121112112111111111111111", "positions_angstrom": [[6.141, 8.973, 7.436], [2.697, 1.61, 10.667], [9.391, 1.949, 9.196], [10.166, 5.298, 6.39], [1.125, 7.987, 10.081], [6.963, 2.756, 8.548], [9.143, 3.478, 9.745], [1.625, 1.286, 11.87], [1.742, 6.793, 5.618], [4.478, 8.562, 10.541], [8.683, 5.002, 6.996], [8.792, 0.384, 11.282], [0.089, 3.898, 12.098], [3.708, 9.615, 14.68], [5.403, 3.307, 6.591], [3.148, 7.397, 7.795], [1.824, 9.548, 8.119], [3.17, 6.574, 6.39], [3.683, 3.306, 8.568], [4.172, 9.455, 9.185], [5.347, 2.729, 13.209], [6.96, 0.542, 13.123], [8.161, 7.735, 12.482], [6.486, 3.037, 10.07], [5.892, 8.775, 11.334], [0.199, 6.823, 6.14], [8.494, 9.266, 6.712], [4.538, 7.1, 5.662], [6.724, 8.22, 5.141], [5.218, 2.097, 10.354], [9.297, 3.948, 13.094], [7.877, 6.436, 6.775], [0.592, 8.653, 8.706], [3.53, 3.981, 11.237], [10.077, 9.801, 9.189], [9.035, 0.423, 9.681], [1.638, 8.732, 11.445], [5.637, 1.248, 13.789], [7.638, 0.006, 8.95], [6.803, 7.44, 11.697], [4.361, 0.232, 13.703], [3.407, 5.007, 6.642], [8.854, 4.558, 8.569], [4.473, 6.952, 10.199], [5.357, 8.448, 6.079], [10.169, 4.388, 10.612], [4.016, 9.436, 6.421], [5.859, 1.293, 15.392], [8.147, 7.855, 5.93], [7.968, 3.675, 6.31], [6.979, 1.038, 6.603], [7.304, 10.127, 7.424], [3.707, 2.78, 10.174], [5.721, 5.977, 9.87], [9.467, 9.678, 13.539], [4.506, 4.257, 7.557], [0.11, 7.644, 7.542], [5.345, 5.358, 8.471], [5.959, 6.293, 12.449], [3.329, 9.028, 7.869], [9.567, 7.525, 5.162], [6.842, 2.643, 6.938], [7.911, 3.104, 10.802], [1.858, 1.417, 13.465], [3.253, 8.837, 11.535], [8.543, 0.369, 12.866], [5.919, 4.514, 10.646], [2.102, 9.531, 14.603], [7.081, 6.798, 10.178], [9.066, 3.03, 14.383], [1.109, 10.266, 11.56], [0.43, 2.362, 11.695], [10.396, 3.402, 22.833], [1.786, 1.168, 18.576], [1.586, 8.148, 17.614], [10.394, 10.092, 21.308], [5.145, 8.974, 21.02], [7.006, 7.682, 19.132], [5.366, 6.601, 18.696], [5.144, 6.252, 20.821], [5.145, 3.722, 21.011], [6.893, 3.403, 22.83], [9.225, 7.94, 17.876], [8.644, 8.977, 21.015], [4.895, 3.576, 18.803], [6.895, 4.841, 21.301], [10.397, 6.208, 22.773], [10.392, 0.959, 22.784], [1.135, 4.785, 12.908], [1.644, 8.972, 21.016], [0.529, 2.644, 18.708], [3.306, 4.822, 19.259], [1.644, 7.5, 22.404], [3.32, 10.095, 18.954], [1.381, 6.423, 13.965], [8.646, 3.727, 21.019], [10.26, 2.954, 15.501], [7.041, 6.428, 17.069], [5.088, 8.097, 17.291], [5.278, 0.973, 17.174], [5.152, 1.001, 20.824], [8.645, 6.255, 20.818], [3.392, 8.648, 22.835], [4.628, 8.289, 14.418], [0.278, 10.197, 18.946], [3.747, 2.067, 18.248], [4.856, 4.592, 12.607], [1.645, 2.253, 22.409], [8.461, 6.162, 18.693], [5.144, 7.501, 22.407], [2.716, 6.77, 15.555], [7.658, 3.434, 15.002], [10.397, 4.839, 21.301], [3.395, 6.206, 22.777], [1.649, 6.25, 20.819], [10.393, 8.65, 22.832], [3.395, 10.086, 21.306], [0.768, 0.516, 14.917], [6.894, 6.209, 22.776], [6.895, 8.65, 22.833], [8.646, 1.007, 20.824], [10.462, 3.83, 17.309], [1.647, 3.72, 21.015], [3.463, 7.371, 18.91], [3.396, 3.4, 22.832], [3.396, 4.838, 21.302], [8.644, 7.505, 22.403], [5.146, 2.255, 22.406], [3.397, 0.958, 22.776], [7.186, 8.537, 17.141], [1.641, 1.0, 20.826], [3.886, 10.018, 16.338], [1.452, 5.034, 17.035], [6.895, 10.093, 21.308], [6.705, 4.518, 16.364], [8.616, 4.582, 17.347], [6.657, 10.316, 17.861], [8.645, 2.254, 22.41], [6.723, 4.944, 19.256], [4.926, 5.005, 17.423], [6.899, 0.96, 22.784], [1.576, 1.03, 16.637], [10.064, 9.82, 16.122], [1.825, 6.132, 18.601], [10.405, 5.422, 19.093], [3.424, 8.792, 17.76], [10.02, 6.934, 14.626], [6.218, 2.784, 17.538], [1.166, 7.786, 12.638], [8.859, 8.091, 14.062], [4.241, 6.605, 14.724], [10.544, 9.096, 17.594], [3.44, 5.861, 13.306], [7.633, 8.457, 15.238], [9.274, 1.488, 13.834], [5.459, 5.325, 14.873]]}, "run_times": ["melt and quench of 2 cells with the learned potential PET-MAD, 64 runs (156 atoms): 2,518 to 5,607 s each on 4 vCPUs (AMD EPYC, Intel Xeon).", "r²SCAN relaxation, 128 runs (156 atoms): 89 to 1,239 s each on 16 vCPUs (AMD EPYC, Intel Xeon).", "HSE06 single point, 3 runs (156 atoms): 444 to 1,556 s each on 16 vCPUs (AMD EPYC, Intel Xeon)."]}